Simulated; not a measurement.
{"formula": "GaGeBr5", "space_group": "Cc", "property": "band gap", "method": {"name": "HSE06, without phonons or spin–orbit coupling, but for the values that name the coupling", "program": "dft", "known_error": "In our tests on 31 oxides and halides of Zn, Cd, Ga, In, Ge, Sn or Sb, HSE06's gap was nearly always narrower than the measured one, by 0.55 eV on average."}, "notes": ["HSE06's band edges were sought on its k-mesh, at points where the ground state's bands lie at or near their edges, and where its own levels pointed to a narrower gap. So a place that symmetry doesn't fix is usually taken from those bands, and is only rough.", "Coordinates of k are in the reciprocal axes of the conventional cell."], "caution": "The crystal's structure or ground state is in some doubt; see the notes after the results.", "values": {"band_gap_eV": 3.19, "gap_type": "indirect, but nearly direct", "valence_top_at": "Γ", "conduction_bottom_at": "near k = (0.17, 0.04, 0.19)", "least_direct_gap_eV": 3.2, "least_direct_gap_at": "Γ", "band_gap_with_spin_orbit_eV": 3.15}, "structure": {"cell": {"a": 11.127, "b": 9.161, "c": 10.185, "beta": 116.86}, "sites": [["Ga", "4a", 0, 0.1883, 0], ["Ge", "4a", 0.256, 0.2055, 0.7312], ["Br", "4a", 0.0877, 0.2989, 0.5099], ["Br", "4a", 0.134, 0.3121, 0.9145], ["Br", "4a", 0.1456, 0.0603, 0.2191], ["Br", "4a", 0.3339, 0.4464, 0.3181], ["Br", "4a", 0.4212, 0.1178, 0.5965]], "relaxed_in": "r²SCAN+rVV10", "starting_structure": "a calculated one from the Alexandria database"}, "ground_state": {"method": "r²SCAN+rVV10", "program": "dft", "energy_above_hull_meV_per_atom": 49, "band_gap_eV": 2.62, "magnetic_order": "none"}, "notes_on_the_results": {"notes": ["At their nearest, the two edges' k-points lie 0.21 Å⁻¹ apart.", "The gap with spin–orbit coupling is HSE06's, less the 0.04 eV that the coupling takes from the gap in r²SCAN on this structure.", "The remaining notes are on the crystal's structure and ground state.", "The crystal's relaxation moved far from the starting structure."]}, "run_times": {"this_property": ["HSE06 single point with band energies (14 atoms, 30 k-points, bands at 5 k-points): 20 s on 32 vCPUs (Intel Xeon).", "r²SCAN single point (14 atoms, 30 k-points): 27 s on 4 vCPUs (Intel Xeon).", "r²SCAN single point (14 atoms, 98 k-points): 18 s on 16 vCPUs (Intel Xeon).", "r²SCAN single point with band energies (14 atoms, 30 k-points, bands at 42 k-points): 18 s on 16 vCPUs (Intel Xeon).", "r²SCAN single point with band energies, 2 runs (14 atoms, 30 k-points): 52 s (bands at 22 k-points) and 56 s (bands at 17 k-points) on 4 vCPUs (Intel Xeon).", "r²SCAN+SOC single point with band energies (14 atoms, 30 k-points, with a search for the band edges over many further k-points): 82 s on 16 vCPUs (Intel Xeon).", "Together these used 51 vCPU-minutes.", "Of these, the runs added for a study of the band edges with spin–orbit coupling (methods run: r²SCAN, r²SCAN+SOC) used 40 vCPU-minutes.", "A calculation may also rest on runs that weren't added for it."]}}